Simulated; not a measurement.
{"formula": "Sc3Pd", "space_group": "Immm", "property": "optical response and colour of a metal", "method": {"name": "r²SCAN", "program": "dft", "known_error": "In our tests on 21 metals, its reflectance near 633 nm missed the measured one by 4 percentage points in the median, but by 19 to 28 in copper, TiN and AuAl₂, and in an earlier test by 38 in VN."}, "notes": ["The spectrum is that of independent particles, without local fields or spin–orbit coupling. The free electrons' damping isn't calculated, but taken as 0.1 eV. The transitions between bands are smeared by 0.1 eV, and their lifetimes, which would smooth peaks and dips, are left out.", "A reflectance is a flat surface's at normal incidence, and the colour is that of its mirror reflection in daylight. They and ε are means over polarisations. The film is free-standing and has that mean ε, and the sunlight is AM1.5G. The sphere is far smaller than the wavelength, and a value for a range is a mean over photon energy.", "The lowest plasmon is taken as the first energy at which ε₁ rises through zero with an ε₂ under 2, or under 5 if that zero is sharp. The strongest peak of energy loss can lie far higher."], "caution": "The crystal's structure or ground state is in some doubt; see the notes after the results.", "values": {"unscreened_plasma_energy_of_free_electrons_eV": 4.02, "least_unscreened_plasma_energy_over_polarisations_eV": 3.74, "polarisation_of_plasmon_and_onset": "along a", "lowest_plasmon_eV": 7.44, "interband_onset_eV": null, "reflectance_percent": {"450 nm": 46, "550 nm": 53, "633 nm": 54, "650 nm": 55}, "permittivity_at_633_nm": {"ε1": -3.4, "ε2": 15}, "interband_ε2": {"0.5 eV": 36, "0.75 eV": 42, "1 eV": 30, "1.25 eV": 19, "1.5 eV": 19, "2 eV": 15, "3 eV": 7.9, "5 eV": 6.4}, "plasmonic_quality_−ε1/ε2_at_633_nm": 0.23, "colour_CIELAB": {"L*": 77, "a*": -1, "b*": 7, "C*": 7}, "sunlight_absorbed_by_an_opaque_piece_percent": 43, "daylight_through_a_10_nm_film_percent": 33, "width_of_hyperbolic_range_eV": 0.0, "absorption_of_a_small_sphere_in_water_um2_per_um3": {"400 to 700 nm": 24, "700 to 1350 nm": 6.7}, "mean_interband_ε2_from_800_to_2500_nm": 29}, "structure": {"cell": {"a": 3.44, "b": 4.887, "c": 10.04}, "sites": [["Sc", "2a", 0, 0, 0], ["Sc", "4j", 0.5, 0, 0.2899], ["Pd", "2c", 0.5, 0.5, 0]], "relaxed_in": "r²SCAN", "starting_structure": "a calculated one from the Alexandria database"}, "ground_state": {"method": "r²SCAN", "program": "dft", "energy_above_hull_meV_per_atom": 57, "magnetic_order": "none"}, "notes_on_the_results": {"notes": ["The free electrons' plasma energy is 4.02 eV (4.5 along a, 3.8 along b and 3.7 along c). The plasmon is given for light polarised along a, where the crystal conducts best. That polarisation's ε₁ first rises through zero at 2.90 eV, but with an ε₂ of 6.9 that is too damped to count as a plasmon. The lowest zero that is sharp, or has little loss, is the plasmon at 7.44 eV. By axis, the lowest plasmons are: 7.44 eV (a zero at 2.90 eV is too damped) along a, 7.71 eV (a zero at 0.55 eV is too damped) along b and none under 8 eV (a zero at 1.28 eV is too damped) along c.", "Up to 8 eV, the mean ε₂ of the transitions between bands has a local peak of 42 at 0.7 eV. For light polarised along a, the ε₂ of the transitions between bands is already over 1 at 0.3 eV, the lowest energy that is looked at, so no onset is given. A clear window, in which it stays under 1 just above the plasmon, is looked for only where the plasmon lies under 5 eV.", "At 633 nm, depending on the polarisation, it reflects 51% along a, 53% along b and 58% along c, a contrast of 7 points.", "The absorption of a small sphere of it in water has no strong, clear peak between 0.5 and 5 eV, but rises to 70 μm² per μm³ by 5 eV. The sphere's plasmon needs ε₁ near −3.5 and a small ε₂.", "From 2.91 eV to 3.84 eV, ε₁ is negative for one polarisation and positive for another, and that is the widest of several such stretches. But to count as hyperbolic it has to be larger in size than ε₂ in both, and no such range is 0.05 eV wide. Within that stretch it comes nearest at 2.98 eV, where ε is 0.97 + 6.9i along a, −1.0 + 9.2i along b and −1.0 + 7.8i along c.", "The remaining notes are on the crystal's structure and ground state.", "Another structure of this formula, one built by analogy with a form of Y₃Pd, in space group Pnma, lies 21 meV per atom below the crystal."]}, "run_times": {"this_property": ["r²SCAN single point with independent-particle optics (4 atoms, 648 k-points, 324-point k-mesh for the optics, 72 bands, k·p interpolation between the k-points): 90 s on 4 vCPUs (Intel Xeon)."]}}